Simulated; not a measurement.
{"material": "amorphous Al₇₁Ge₂₁Si₈ oxide", "family": "silicate glasses and oxynitrides", "design": {"base": "Al", "second": "Si", "second_percent": 8, "third": "Ge", "third_percent": 21, "fourth": null, "fourth_percent": 0, "nitrogen": 0}, "nominal_atomic_percent": {"Al": 26.84, "Ge": 7.94, "O": 62.19, "Si": 3.02}, "method": "One cell of this glass, which learned potentials quenched from the melt and DFT then relaxed. One cell's values scatter about the glass's. Springs kept the hot anions from pairing. So fast a quench leaves more disorder than a real glass has, and the composition may really crystallise or unmix. VASP then calculated the cells in r²SCAN+rVV10 at one k-point, without spin. A cell counts as relaxed if no force is over 0.15 eV/Å. A learned potential proposes how the ions follow a strain or a field, and directions in which it slides are pinned. That can leave one cell's modulus a fifth too high. The moduli are Voigt's averages, an upper bound. Neighbours are counted within 1.32 times the cation's usual distance to its three nearest anions, and their means are over the cations. The mean bond length averages each kind of bond's median. The formation energy is from the elements' crystals and molecules, whose runs had their own cutoff and k-meshes, with no correction. The electrons' responses are plain r²SCAN's. The spectrum is of independent electrons on a finer mesh, with the empty bands raised by HSE06's shift. Tauc's line is fitted where α is 30,000 to 200,000 per cm, and no gap is given where it ends well below the cells' lowest transitions. The index is at 633 nm, from ε∞ in a finite field, with that spectrum's dispersion.", "check_against_measurements": {"summary": "Against measurements on dense films and bulk glasses of oxides and oxynitrides, this method's mean error, and its root-mean-square error in a change, were: density 1% low and 5% (45 cases); Young's modulus 18% low and 21% (29 cases); index 1% high and 3% (34 cases); dielectric constant κ 3% low and 37% (76 cases); Tauc gap 13% low and 23% (31 cases, and 1 with no value). Over amorphous materials of all sorts, they were 1% high and 2% for 50 bond lengths, and 1% high and 13% for 53 coordination numbers. No formation energy or thermal conductivity was compared.", "properties": {"density": {"bar": "met", "least_change_taken_as_resolved": "12%"}, "Young's modulus": {"bar": "missed, with an error in a change of 21% (23% among films), against a bar of 11% and 64% for predicting no change", "least_change_taken_as_resolved": "26%"}, "refractive index": {"bar": "missed, with an error in a change of 4.1% among films, against a bar of 3.5% and 19% for predicting no change", "least_change_taken_as_resolved": "7%"}, "dielectric constant κ": {"bar": "missed, with an error in a change of 37% (45% among films), against a bar of 15% and 90% for predicting no change", "least_change_taken_as_resolved": "45%"}, "Tauc gap": {"bar": "missed, with an error in a change of 23%, against a bar of 9% and 39% for predicting no change", "least_change_taken_as_resolved": "26%"}, "mean bond length": {"bar": "missed, with an error in a change of 2.7% among films, against a bar of 2% and 22% for predicting no change", "least_change_taken_as_resolved": "4%"}, "mean coordination number": {"bar": "missed, with an error in a change of 13% (15% among films), against a bar of 10% and 69% for predicting no change", "least_change_taken_as_resolved": "17%"}}}, "atoms_in_the_cell": {"Al": 26, "Ge": 8, "O": 61, "Si": 3}, "density_g_per_cm3": 3.564, "youngs_modulus_gpa": 134.797, "mean_coordination": 4.595, "mean_bond_length_angstrom": 1.796, "formation_energy_ev_per_atom": -2.825, "bulk_modulus_gpa": 93.895, "shear_modulus_gpa": 53.46, "failures": [], "structure_from_the_learned_potential": {"cubic_cell_side_angstrom": 10.318, "positions_angstrom": {"Al": [[6.99, 0.255, 4.503], [1.992, 7.703, 9.719], [0.85, 4.456, 5.081], [1.489, 1.636, 6.265], [5.916, 5.623, 3.361], [3.931, 9.821, 1.348], [5.517, 4.936, 6.011], [8.147, 3.273, 4.4], [6.43, 8.597, 2.648], [8.692, 4.867, 6.644], [8.648, 2.449, 9.662], [5.332, 2.589, 4.536], [2.794, 5.737, 7.459], [6.633, 1.347, 1.641], [4.507, 8.388, 8.704], [1.807, 7.3, 4.885], [7.031, 2.455, 7.27], [2.494, 0.76, 8.673], [4.357, 2.589, 0.701], [9.377, 8.291, 1.349], [7.234, 7.335, 7.01], [8.518, 6.355, 3.977], [6.464, 4.13, 10.201], [5.289, 0.444, 7.543], [4.226, 7.053, 1.007], [3.362, 4.637, 3.027]], "Ge": [[3.91, 3.202, 8.35], [1.027, 6.384, 1.813], [7.754, 10.264, 9.203], [0.559, 3.856, 8.185], [1.012, 0.344, 1.327], [2.534, 1.921, 3.394], [4.848, 8.068, 5.359], [10.144, 3.356, 1.994]], "O": [[1.486, 1.201, 4.618], [2.025, 6.334, 3.327], [0.473, 7.565, 0.543], [2.916, 2.026, 7.268], [5.225, 6.389, 4.957], [4.956, 0.871, 1.084], [4.831, 4.237, 4.077], [5.545, 8.039, 7.016], [3.241, 7.108, 8.413], [7.443, 4.828, 3.911], [8.167, 1.284, 8.13], [8.773, 3.151, 1.017], [1.872, 5.836, 5.94], [2.564, 6.506, 0.705], [5.888, 9.073, 4.41], [0.801, 4.693, 1.464], [0.383, 8.271, 4.924], [1.462, 0.089, 10.0], [0.99, 0.436, 7.54], [7.063, 5.596, 6.737], [3.348, 3.087, 2.069], [5.95, 3.258, 6.021], [4.114, 1.487, 4.09], [4.214, 4.705, 7.182], [8.193, 7.589, 5.46], [7.645, 8.221, 0.852], [2.172, 4.446, 8.532], [0.979, 2.004, 1.982], [3.235, 2.065, 9.682], [7.025, 7.023, 3.086], [9.631, 5.435, 5.175], [3.176, 8.31, 5.26], [7.454, 3.528, 8.859], [8.371, 3.189, 6.17], [9.773, 5.155, 7.967], [9.975, 9.813, 1.919], [9.279, 9.18, 7.021], [6.984, 10.245, 2.638], [9.356, 9.588, 9.455], [0.742, 3.263, 6.45], [4.788, 8.432, 2.043], [9.645, 6.921, 2.618], [0.043, 2.604, 9.219], [7.184, 5.623, 0.381], [5.394, 2.085, 8.161], [8.654, 10.093, 4.691], [4.7, 4.043, 9.795], [2.549, 0.161, 2.244], [9.766, 3.359, 3.707], [6.096, 3.02, 1.242], [7.736, 1.056, 0.256], [3.438, 8.75, 10.305], [7.717, 7.418, 8.665], [2.129, 3.761, 4.044], [1.039, 8.247, 8.364], [6.938, 2.057, 3.835], [4.596, 5.731, 2.157], [5.422, 7.291, 9.938], [6.147, 9.73, 8.801], [3.79, 9.947, 8.004], [6.308, 0.734, 6.134]], "Si": [[0.078, 9.477, 8.157], [9.312, 8.861, 5.436], [7.06, 7.084, 10.09]]}}, "structure_relaxed_by_dft": {"cubic_cell_side_angstrom": 10.296, "positions_angstrom": {"Al": [[6.974, 0.26, 4.49], [1.997, 7.691, 9.685], [0.832, 4.429, 5.06], [1.483, 1.622, 6.252], [5.909, 5.613, 3.354], [3.922, 9.796, 1.338], [5.5, 4.929, 5.987], [8.139, 3.268, 4.401], [6.411, 8.584, 2.644], [8.675, 4.87, 6.641], [8.624, 2.426, 9.647], [5.327, 2.578, 4.55], [2.783, 5.73, 7.436], [6.617, 1.343, 1.63], [4.511, 8.375, 8.684], [1.797, 7.275, 4.872], [7.018, 2.457, 7.269], [2.486, 0.76, 8.656], [4.345, 2.591, 0.696], [9.36, 8.277, 1.339], [7.224, 7.335, 6.982], [8.503, 6.344, 3.958], [6.459, 4.127, 10.196], [5.267, 0.449, 7.527], [4.223, 7.022, 0.994], [3.364, 4.622, 3.029]], "Ge": [[3.893, 3.209, 8.335], [1.033, 6.373, 1.796], [7.734, 10.215, 9.186], [0.555, 3.842, 8.18], [1.005, 0.338, 1.331], [2.529, 1.913, 3.388], [4.829, 8.063, 5.349], [10.119, 3.352, 1.984]], "O": [[1.473, 1.188, 4.606], [2.029, 6.32, 3.317], [0.489, 7.576, 0.538], [2.906, 2.019, 7.251], [5.208, 6.386, 4.94], [4.941, 0.87, 1.075], [4.832, 4.232, 4.089], [5.535, 8.028, 7.004], [3.249, 7.095, 8.384], [7.434, 4.817, 3.899], [8.143, 1.27, 8.115], [8.733, 3.129, 1.026], [1.855, 5.817, 5.925], [2.566, 6.481, 0.687], [5.875, 9.059, 4.396], [0.783, 4.686, 1.427], [0.384, 8.259, 4.901], [1.455, 0.079, 9.978], [0.984, 0.424, 7.523], [7.046, 5.596, 6.716], [3.349, 3.08, 2.07], [5.945, 3.256, 6.028], [4.107, 1.482, 4.103], [4.202, 4.702, 7.161], [8.172, 7.58, 5.43], [7.631, 8.218, 0.836], [2.171, 4.441, 8.518], [0.978, 2.003, 1.972], [3.217, 2.067, 9.668], [7.013, 7.014, 3.073], [9.607, 5.429, 5.171], [3.155, 8.296, 5.25], [7.438, 3.518, 8.848], [8.359, 3.19, 6.17], [9.747, 5.151, 7.973], [9.942, 9.796, 1.934], [9.247, 9.15, 7.006], [6.967, 10.228, 2.63], [9.344, 9.554, 9.443], [0.733, 3.249, 6.441], [4.774, 8.405, 2.033], [9.627, 6.903, 2.602], [0.042, 2.586, 9.218], [7.197, 5.615, 0.386], [5.38, 2.083, 8.151], [8.642, 10.09, 4.679], [4.7, 4.044, 9.779], [2.547, 0.152, 2.244], [9.763, 3.373, 3.709], [6.085, 3.015, 1.247], [7.718, 1.039, 0.256], [3.437, 8.729, 10.275], [7.712, 7.413, 8.636], [2.129, 3.752, 4.042], [1.028, 8.199, 8.33], [6.93, 2.057, 3.844], [4.592, 5.708, 2.15], [5.417, 7.268, 9.912], [6.112, 9.707, 8.791], [3.774, 9.924, 7.982], [6.285, 0.731, 6.119]], "Si": [[0.077, 9.443, 8.138], [9.294, 8.85, 5.415], [7.056, 7.071, 10.061]]}}, "run_times": ["melt and quench on the learned potential PET-MAD-S 1.6 (with VASP's single points, to correct its pressure), 6 runs (98 to 103 atoms): 5,734 to 7,429 s each on 4 vCPUs (AMD EPYC, Intel Xeon).", "r²SCAN+rVV10 relaxation in VASP, 6 runs (98 to 103 atoms): 320 to 557 s each on 16 vCPUs (AMD EPYC, Intel Xeon).", "r²SCAN response to a field in VASP, 4 runs (98 to 103 atoms): 1,063 to 1,901 s each on 16 vCPUs (AMD EPYC).", "r²SCAN+rVV10 force constants in VASP, 4 runs (98 to 103 atoms): 776 to 1,186 s each on 16 vCPUs (AMD EPYC, Intel Xeon).", "r²SCAN+rVV10 elastic constants in VASP, 6 runs (98 to 103 atoms): 1,210 to 2,593 s each on 16 vCPUs (AMD EPYC, Intel Xeon).", "HSE06 levels in VASP, 4 runs (98 to 103 atoms): 159 to 226 s each on 16 vCPUs (AMD EPYC).", "r²SCAN optical spectrum in VASP, 4 runs (98 to 103 atoms): 566 to 707 s each on 16 vCPUs (AMD EPYC, Intel Xeon)."]}